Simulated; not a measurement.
{"material": "Au(001) on NaTaO₃(120) (orthorhombic perovskite structure)", "family": "metal films on oxides and halides", "design": {"metal": "Au(001)", "substrate": "NaTaO3(120)"}, "interface": "Au(001) on NaTaO₃(120) (orthorhombic perovskite structure)", "metal_structure": "fcc", "model": "A clean film on a clean face, at 0 K. It is strained to a common cell with at least six of its atoms to a layer, and never to a smaller one or a multiple of that, even where the two lattices match, so it usually meets the face at many different sites. The work of adhesion is the work to part them, or twice the metal's surface energy if that is less. The contact angle follows from it by the Young–Dupré equation.", "method": "r²SCAN+rVV10 with PAW at 450 eV, in the DFT code. The learned potential PET-MAD searched for the face's reconstruction and the film's placing, and DFT relaxed the lowest that it found, with the ceramic's lower half held and the film's outer layers rigid. There is no dipole correction. Each material's crystal and surface energy, and an insulator's band edges, were calculated once beforehand, and aren't among this design's timed runs.", "check_against_measurements": {"summary": "The work of adhesion was compared with published wetting, mostly read at second hand (Harding 1970, Ogino 1973, Li 1992, Gladkikh 2015, and others). Nearly all is of liquid drops, whose works were divided by 0.78, the median ratio of the liquids' measured tensions to the calculated surface energies. On 46 pairs, changes were 0.73 J/m² off, against 0.84 for predicting none, but changes of substrate alone were no better than predicting none, and Fe, Co and Ni on silica came out about 1 J/m² too low. So the least change is supported only for a change of metal. A single contact angle, fitted to all pairs, does better, at 0.60. Pairs that reacted in the laboratory were left out, though some are allowed here, such as Ti on MgO. The angle was not scored, and the height and the barrier are unchecked. Three pairs that were found later, on Y₂O₃ and BaTiO₃, were missed by 0.4 to 0.6 J/m², and leave those figures nearly as they are. Only 16 of the listed crystals were compared, so the rest are unchecked, as are films of Sb, Bi and compounds.", "properties": {"work of adhesion": {"bar": "missed, with an error in a change of 0.73 J/m² where at most 0.45 was allowed, and 73% of signs right where 80% were needed", "least_change_taken_as_resolved": "0.8 J/m²"}}, "failed": {"a work of adhesion's change between two substrates": "an error in a change of 0.68 J/m², against a bar of 0.45 and 0.60 for predicting no change"}}, "warnings": ["A barrier below about 1 eV may be no barrier at all, since r²SCAN's Fermi level stops near its own conduction edge, which lies up to 0.8 eV below HSE06's.", "There is no Hubbard U, and no spin unless the metal is a magnet, so electrons that pass to the oxide's cations are poorly described."], "work_of_adhesion_J_per_m2": 0.5, "work_to_part_J_per_m2": 0.5, "work_to_part_before_sides_relax_J_per_m2": 0.56, "work_to_part_by_PET_MAD_J_per_m2": 0.18, "given_back_as_sides_relax_J_per_m2": {"film": 0.03, "ceramic": 0.03}, "contact_angle_degrees": 130, "metal_surface_energy_J_per_m2": 1.39, "ceramic_surface_energy_mean_of_both_faces_J_per_m2": 1.39, "first_layer_above_highest_ceramic_atom_angstrom": 2.0, "first_layer_to_nearest_ceramic_atom": {"Au–O": {"least_angstrom": 2.25, "mean_angstrom": 3.14, "film_atoms": 17, "film_atoms_near_the_least": 4, "near_means_within_angstrom": 0.35}, "Au–Na": {"least_angstrom": 2.98, "mean_angstrom": 3.59, "film_atoms": 17, "film_atoms_near_the_least": 8, "near_means_within_angstrom": 0.35}, "Au–Ta": {"least_angstrom": 3.59, "mean_angstrom": 4.21, "film_atoms": 17, "film_atoms_near_the_least": 5, "near_means_within_angstrom": 0.35}}, "in_the_top_angstrom_of_a_cell_of_the_bare_face": "2 O and 2 Na", "area_angstrom2": 146.3, "film_principal_strains": [0.0438, -0.0194], "angle_as_laid_between_film_shortest_in_plane_bond_and_face_shortest_repeat_degrees": 31.8, "k_mesh": [3, 2, 1], "electron_barrier_with_HSE06_edges_eV": 0.5, "ceramic_HSE06_gap_on_its_mesh_eV": 4.28, "barrier_range_over_the_middle_atoms_eV": 0.67, "barrier_definition": "The bulk's HSE06 conduction edge, lined up on the electrostatic potential at the slab's middle atoms, less the slab's r²SCAN+rVV10 Fermi level. The range is the span of those atoms' line-ups. That span is between single sites of a thin, relaxed slab, and isn't the mean's error. In 173 test designs the innermost atoms alone moved the mean by at most about 0.25 eV.", "bulk_HSE06_and_r2SCAN_edges_seconds_on_16_CPUs": 293, "crystals": ["NaTaO₃ is indexed in Pnma, with a = 5.504 Å, b = 7.742 Å, c = 5.435 Å, as DFT relaxed it. It started from the Crystallography Open Database's entry 2310716, which PET-MAD relaxed first."], "structure_relaxed_by_PET_MAD": {"cell_angstrom": [[0.0, -10.87, 0.0], [13.458, -5.435, 0.0], [0.0, 0.0, 29.666]], "elements": ["O", "O", "O", "O", "Na", "Na", "O", "O", "Ta", "Ta", "Ta", "Ta", "O", "O", "Na", "Na", "O", "O", "O", "O", "O", "O", "O", "O", "Na", "Na", "O", "O", "Ta", "Ta", "Ta", "Ta", "O", "O", "Na", "Na", "O", "O", "O", "O", "O", "O", "O", "O", "Na", "Na", "O", "O", "Ta", "Ta", "Ta", "Ta", "O", "O", "Na", "Na", "O", "O", "O", "O", "O", "O", "O", "O", "Na", "Na", "O", "O", "Ta", "Ta", "Ta", "Ta", "O", "O", "Na", "Na", "O", "O", "O", "O", "O", "O", "O", "O", "Na", "Na", "O", "O", "Ta", "Ta", "Ta", "Ta", "O", "O", "Na", "Na", "O", "O", "O", "O", "O", "O", "O", "O", "Na", "Na", "O", "O", "Ta", "Ta", "Ta", "Ta", "O", "O", "Na", "Na", "O", "O", "O", "O", "Au", "Au", "Au", "Au", "Au", "Au", "Au", "Au", "Au", "Au", "Au", "Au", "Au", "Au", "Au", "Au", "Au", "Au", "Au", "Au", "Au", "Au", "Au", "Au", "Au", "Au", "Au", "Au", "Au", "Au", "Au", "Au", "Au", "Au", "Au", "Au", "Au", "Au", "Au", "Au", "Au", "Au", "Au", "Au", "Au", "Au", "Au", "Au", "Au", "Au", "Au", "Au", "Au", "Au", "Au", "Au", "Au", "Au", "Au", "Au", "Au", "Au", "Au", "Au", "Au", "Au", "Au", "Au"], "positions_angstrom": [[12.716, -8.092, 5.554], [12.716, -13.527, 5.554], [5.953, -8.476, 5.5], [5.953, -3.041, 5.5], [10.524, -8.106, 6.199], [10.524, -13.541, 6.199], [3.588, -6.007, 6.743], [3.588, -11.441, 6.743], [6.858, -8.115, 6.979], [6.858, -13.55, 6.979], [0.262, -8.108, 7.012], [0.262, -2.673, 7.012], [10.336, -10.326, 6.775], [10.336, -4.891, 6.775], [3.781, -8.226, 6.118], [3.781, -2.792, 6.118], [8.191, -6.785, 6.868], [8.191, -12.22, 6.868], [1.773, -9.252, 7.057], [1.773, -3.817, 7.057], [0.773, -6.357, 7.476], [0.773, -0.923, 7.476], [7.652, -9.653, 7.7], [7.652, -4.218, 7.7], [12.231, -5.42, 8.257], [12.231, -10.854, 8.257], [5.58, -7.69, 8.258], [5.58, -2.256, 8.258], [9.204, -10.899, 8.034], [9.204, -5.464, 8.034], [2.504, -10.9, 8.044], [2.504, -5.466, 8.044], [12.582, -8.591, 8.396], [12.582, -14.026, 8.396], [5.71, -10.842, 8.475], [5.71, -5.407, 8.475], [10.265, -6.972, 8.657], [10.265, -12.407, 8.657], [3.756, -9.712, 8.953], [3.756, -4.277, 8.953], [3.012, -6.991, 9.247], [3.012, -1.557, 9.247], [10.068, -9.651, 9.373], [10.068, -4.216, 9.373], [1.124, -8.166, 10.043], [1.124, -2.732, 10.043], [7.855, -5.895, 9.793], [7.855, -11.33, 9.793], [11.182, -8.152, 9.986], [11.182, -13.587, 9.986], [4.419, -8.152, 9.982], [4.419, -2.717, 9.982], [1.217, -10.447, 9.888], [1.217, -5.012, 9.888], [8.068, -8.221, 10.107], [8.068, -13.656, 10.107], [12.371, -6.576, 10.298], [12.371, -12.01, 10.298], [5.993, -9.293, 10.545], [5.993, -3.858, 10.545], [5.311, -6.582, 10.806], [5.313, -12.016, 10.812], [12.345, -9.327, 11.024], [12.342, -14.764, 11.031], [3.246, -5.485, 11.221], [3.246, -10.925, 11.236], [10.099, -7.737, 11.453], [10.092, -13.173, 11.445], [0.119, -10.862, 11.328], [0.118, -5.427, 11.33], [6.878, -10.876, 11.33], [6.871, -5.444, 11.327], [3.457, -8.591, 11.542], [3.453, -3.155, 11.538], [10.17, -10.879, 11.29], [10.168, -5.44, 11.298], [1.261, -6.908, 11.977], [1.259, -1.477, 11.962], [8.274, -9.704, 12.098], [8.27, -4.269, 12.09], [7.557, -6.978, 12.378], [7.553, -12.415, 12.389], [1.03, -9.665, 12.638], [1.008, -4.223, 12.65], [5.596, -8.139, 12.864], [5.586, -2.69, 12.842], [12.205, -5.871, 12.999], [12.172, -11.315, 12.953], [2.093, -8.181, 13.286], [2.074, -2.734, 13.288], [8.786, -8.181, 13.279], [8.781, -13.633, 13.273], [5.684, -10.438, 13.106], [5.661, -4.983, 13.069], [12.49, -8.153, 13.057], [12.506, -13.592, 13.057], [3.677, -6.975, 13.728], [3.672, -1.54, 13.719], [10.514, -9.115, 13.895], [10.517, -14.546, 13.87], [9.586, -6.544, 14.264], [9.577, -11.98, 14.249], [3.114, -9.559, 14.418], [3.088, -4.121, 14.421], [7.633, -5.471, 15.37], [7.612, -10.916, 15.202], [0.965, -7.659, 14.573], [0.957, -2.174, 14.561], [4.448, -10.864, 14.408], [4.437, -5.403, 14.38], [11.059, -10.845, 14.345], [11.063, -5.392, 14.366], [7.688, -8.678, 14.584], [7.712, -3.264, 14.602], [0.865, -10.791, 15.206], [0.917, -5.444, 15.232], [5.411, -5.643, 15.894], [5.416, -11.172, 15.912], [12.108, -10.853, 15.818], [12.074, -5.319, 15.871], [9.987, -23.466, 18.014], [11.538, -15.096, 17.954], [10.796, -19.265, 18.063], [13.301, -17.868, 18.042], [15.597, -16.149, 18.016], [12.549, -22.056, 18.009], [14.855, -20.329, 18.027], [17.087, -18.612, 18.026], [19.664, -17.252, 17.99], [14.076, -24.575, 17.974], [16.295, -22.822, 17.998], [18.634, -21.094, 17.994], [21.197, -19.747, 17.993], [17.867, -25.294, 18.053], [20.408, -23.967, 18.04], [9.22, -16.809, 18.011], [8.532, -20.964, 18.035], [8.04, -12.168, 20.064], [9.658, -14.742, 20.059], [8.856, -18.878, 20.105], [11.254, -17.259, 20.03], [13.572, -15.683, 20.018], [10.483, -21.465, 20.045], [12.805, -19.872, 20.025], [15.187, -18.225, 20.102], [17.596, -16.63, 20.035], [12.024, -24.032, 20.004], [14.367, -22.404, 20.075], [16.779, -20.803, 20.083], [19.14, -19.21, 20.017], [15.964, -24.942, 20.094], [18.363, -23.316, 20.009], [20.691, -21.755, 20.015], [19.915, -25.94, 20.025], [10.038, -23.518, 22.116], [11.621, -15.206, 22.116], [10.829, -19.362, 22.116], [13.204, -17.764, 22.116], [15.579, -16.165, 22.116], [12.412, -21.92, 22.116], [14.787, -20.321, 22.116], [17.162, -18.723, 22.116], [19.537, -17.124, 22.116], [13.996, -24.477, 22.116], [16.371, -22.879, 22.116], [18.746, -21.28, 22.116], [21.12, -19.682, 22.116], [17.954, -25.436, 22.116], [20.329, -23.838, 22.116], [9.246, -16.805, 22.116], [8.454, -20.961, 22.116], [8.058, -12.169, 24.166], [9.642, -14.727, 24.166], [8.85, -18.883, 24.166], [11.225, -17.284, 24.166], [13.6, -15.686, 24.166], [10.433, -21.44, 24.166], [12.808, -19.842, 24.166], [15.183, -18.243, 24.166], [17.558, -16.645, 24.166], [12.017, -23.998, 24.166], [14.392, -22.399, 24.166], [16.766, -20.801, 24.166], [19.141, -19.202, 24.166], [15.975, -24.957, 24.166], [18.35, -23.358, 24.166], [20.725, -21.76, 24.166], [19.933, -25.916, 24.166]]}, "structure_relaxed_by_DFT": {"cell_angstrom": [[0.0, -10.87, 0.0], [13.458, -5.435, 0.0], [0.0, 0.0, 29.666]], "elements": ["O", "O", "O", "O", "Na", "Na", "O", "O", "Ta", "Ta", "Ta", "Ta", "O", "O", "Na", "Na", "O", "O", "O", "O", "O", "O", "O", "O", "Na", "Na", "O", "O", "Ta", "Ta", "Ta", "Ta", "O", "O", "Na", "Na", "O", "O", "O", "O", "O", "O", "O", "O", "Na", "Na", "O", "O", "Ta", "Ta", "Ta", "Ta", "O", "O", "Na", "Na", "O", "O", "O", "O", "O", "O", "O", "O", "Na", "Na", "O", "O", "Ta", "Ta", "Ta", "Ta", "O", "O", "Na", "Na", "O", "O", "O", "O", "O", "O", "O", "O", "Na", "Na", "O", "O", "Ta", "Ta", "Ta", "Ta", "O", "O", "Na", "Na", "O", "O", "O", "O", "O", "O", "O", "O", "Na", "Na", "O", "O", "Ta", "Ta", "Ta", "Ta", "O", "O", "Na", "Na", "O", "O", "O", "O", "Au", "Au", "Au", "Au", "Au", "Au", "Au", "Au", "Au", "Au", "Au", "Au", "Au", "Au", "Au", "Au", "Au", "Au", "Au", "Au", "Au", "Au", "Au", "Au", "Au", "Au", "Au", "Au", "Au", "Au", "Au", "Au", "Au", "Au", "Au", "Au", "Au", "Au", "Au", "Au", "Au", "Au", "Au", "Au", "Au", "Au", "Au", "Au", "Au", "Au", "Au", "Au", "Au", "Au", "Au", "Au", "Au", "Au", "Au", "Au", "Au", "Au", "Au", "Au", "Au", "Au", "Au", "Au"], "positions_angstrom": [[12.716, -8.092, 5.554], [12.716, -13.527, 5.554], [5.953, -8.476, 5.5], [5.953, -3.041, 5.5], [10.524, -8.106, 6.199], [10.524, -13.541, 6.199], [3.588, -6.007, 6.743], [3.588, -11.441, 6.743], [6.858, -8.115, 6.979], [6.858, -13.55, 6.979], [0.262, -8.108, 7.012], [0.262, -2.673, 7.012], [10.336, -10.326, 6.775], [10.336, -4.891, 6.775], [3.781, -8.226, 6.118], [3.781, -2.792, 6.118], [8.191, -6.785, 6.868], [8.191, -12.22, 6.868], [1.773, -9.252, 7.057], [1.773, -3.817, 7.057], [0.773, -6.357, 7.476], [0.773, -0.923, 7.476], [7.652, -9.653, 7.7], [7.652, -4.218, 7.7], [12.231, -5.42, 8.257], [12.231, -10.854, 8.257], [5.58, -7.69, 8.258], [5.58, -2.256, 8.258], [9.204, -10.899, 8.034], [9.204, -5.464, 8.034], [2.504, -10.9, 8.044], [2.504, -5.466, 8.044], [12.582, -8.591, 8.396], [12.582, -14.026, 8.396], [5.71, -10.842, 8.475], [5.71, -5.407, 8.475], [10.265, -6.972, 8.657], [10.265, -12.407, 8.657], [3.756, -9.712, 8.953], [3.756, -4.277, 8.953], [3.012, -6.991, 9.247], [3.012, -1.557, 9.247], [10.068, -9.651, 9.373], [10.068, -4.216, 9.373], [1.124, -8.166, 10.043], [1.124, -2.732, 10.043], [7.855, -5.895, 9.793], [7.855, -11.33, 9.793], [11.182, -8.152, 9.986], [11.182, -13.587, 9.986], [4.419, -8.152, 9.982], [4.419, -2.717, 9.982], [1.217, -10.447, 9.888], [1.217, -5.012, 9.888], [8.068, -8.221, 10.107], [8.068, -13.656, 10.107], [12.371, -6.576, 10.298], [12.371, -12.01, 10.298], [5.993, -9.293, 10.545], [5.993, -3.858, 10.545], [5.306, -6.579, 10.788], [5.308, -12.014, 10.794], [12.366, -9.303, 11.025], [12.362, -14.746, 11.027], [3.233, -5.501, 11.247], [3.23, -10.941, 11.25], [10.082, -7.729, 11.427], [10.085, -13.176, 11.434], [0.118, -10.871, 11.326], [0.114, -5.428, 11.329], [6.876, -10.872, 11.328], [6.874, -5.439, 11.325], [3.449, -8.592, 11.531], [3.448, -3.159, 11.528], [10.173, -10.888, 11.282], [10.186, -5.441, 11.303], [1.19, -6.951, 11.948], [1.19, -1.522, 11.936], [8.284, -9.718, 12.077], [8.282, -4.284, 12.078], [7.538, -6.991, 12.357], [7.543, -12.426, 12.368], [1.093, -9.731, 12.647], [1.07, -4.282, 12.665], [5.557, -8.099, 12.896], [5.551, -2.661, 12.879], [12.162, -5.844, 12.962], [12.129, -11.297, 12.903], [2.072, -8.176, 13.274], [2.07, -2.732, 13.287], [8.77, -8.185, 13.269], [8.769, -13.636, 13.275], [5.702, -10.412, 13.061], [5.678, -4.973, 13.036], [12.497, -8.136, 13.081], [12.478, -13.579, 13.061], [3.526, -6.783, 13.592], [3.544, -1.349, 13.57], [10.498, -9.101, 13.85], [10.494, -14.549, 13.884], [9.568, -6.562, 14.23], [9.564, -12.001, 14.226], [3.245, -9.348, 14.428], [3.245, -3.908, 14.441], [7.629, -5.51, 15.265], [7.6, -10.955, 15.107], [0.883, -7.726, 14.533], [0.912, -2.197, 14.53], [4.444, -10.791, 14.356], [4.445, -5.35, 14.35], [11.036, -10.829, 14.313], [11.045, -5.4, 14.366], [7.647, -8.687, 14.548], [7.648, -3.263, 14.56], [0.853, -10.802, 15.132], [0.906, -5.552, 15.243], [5.453, -5.836, 15.767], [5.426, -11.278, 15.782], [12.154, -10.79, 15.713], [12.126, -5.381, 15.813], [9.975, -23.475, 17.784], [11.478, -15.026, 17.757], [10.805, -19.281, 17.829], [13.325, -17.928, 17.819], [15.623, -16.18, 17.804], [12.534, -22.076, 17.894], [14.866, -20.356, 17.839], [17.099, -18.654, 17.809], [19.719, -17.297, 17.837], [14.073, -24.571, 17.766], [16.298, -22.836, 17.767], [18.632, -21.083, 17.814], [21.204, -19.761, 17.771], [17.87, -25.297, 17.823], [20.416, -23.991, 17.819], [9.213, -16.817, 17.794], [8.567, -20.985, 17.818], [8.081, -12.183, 19.84], [9.638, -14.764, 19.825], [8.868, -18.887, 19.845], [11.265, -17.266, 19.759], [13.568, -15.71, 19.732], [10.483, -21.464, 19.808], [12.806, -19.874, 19.791], [15.203, -18.229, 19.85], [17.612, -16.64, 19.772], [12.026, -24.052, 19.795], [14.408, -22.437, 19.846], [16.779, -20.82, 19.846], [19.152, -19.218, 19.8], [15.969, -24.976, 19.835], [18.367, -23.336, 19.757], [20.691, -21.785, 19.762], [19.921, -25.95, 19.768], [10.045, -23.536, 21.813], [11.628, -15.224, 21.813], [10.836, -19.38, 21.813], [13.211, -17.782, 21.813], [15.586, -16.183, 21.813], [12.42, -21.938, 21.813], [14.795, -20.339, 21.813], [17.17, -18.741, 21.813], [19.544, -17.142, 21.813], [14.003, -24.495, 21.813], [16.378, -22.897, 21.813], [18.753, -21.298, 21.813], [21.128, -19.7, 21.813], [17.961, -25.454, 21.813], [20.336, -23.856, 21.813], [9.253, -16.823, 21.813], [8.462, -20.979, 21.813], [8.066, -12.187, 23.863], [9.649, -14.745, 23.863], [8.857, -18.901, 23.863], [11.232, -17.302, 23.863], [13.607, -15.704, 23.863], [10.44, -21.458, 23.863], [12.815, -19.86, 23.863], [15.19, -18.261, 23.863], [17.565, -16.663, 23.863], [12.024, -24.016, 23.863], [14.399, -22.417, 23.863], [16.774, -20.819, 23.863], [19.148, -19.22, 23.863], [15.982, -24.975, 23.863], [18.357, -23.376, 23.863], [20.732, -21.778, 23.863], [19.94, -25.934, 23.863]]}, "run_times": ["search of a film's placings with PET-MAD (188 atoms): 209 s on 16 vCPUs (AMD EPYC).", "r²SCAN+rVV10 relaxation of a slab, 5 runs (68 to 188 atoms): 90 to 1,515 s each on 16 vCPUs (AMD EPYC, Intel Xeon).", "r²SCAN+rVV10 levels of a slab (188 atoms): 235 s on 16 vCPUs (AMD EPYC)."]}